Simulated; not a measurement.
{"formula": "SrPd5", "space_group": "P6/mmm", "property": "vacancy", "of": {"defect": "Pd vacancy", "site": ["Pd", "2c", "1/3", "2/3", 0], "charge": 0}, "method": {"name": "r²SCAN supercell, relaxed in a fixed cell", "program": "dft", "known_error": "In 25 pure metals the vacancy's energy was 0.3 eV from the measured one on average and up to 1.1 eV off; no alloy or metallic compound was checked, and of magnetic compounds only two oxides, whose O vacancies were 0.3 and 0.9 eV too high."}, "notes": ["It is in a supercell of 54 atoms that repeats every 9.4 Å.", "In the compound the chemical potential of Pd is at most its element's, and wherever it is lower, the vacancy costs less by as much.", "An element's sites are numbered in the order in which the structure lists them."], "structure": {"cell": {"a": 5.405, "c": 4.399}, "sites": [["Sr", "1a", 0, 0, 0], ["Pd", "2c", "1/3", "2/3", 0], ["Pd", "3g", 0.5, 0, 0.5]], "relaxed_in": "r²SCAN", "starting_structure": "a measured one from the Crystallography Open Database"}, "values": {"formation_energy_with_its_atom_put_in_its_element_eV": 0.88, "the_same_with_no_atom_moved_eV": 1.01, "element_as": "fcc Pd (space group Fm-3m, ferromagnetic in r²SCAN, unlike the real metal; the moments lower that metal by about 10 meV per Pd atom)", "change_of_net_moment_muB": 0.0}, "ground_state": {"method": "r²SCAN", "program": "dft", "energy_above_hull_meV_per_atom": 0, "magnetic_order": "none"}, "notes_on_the_results": {"notes": ["Of the sites that DFT relaxed, the cheapest is Pd1.", "Relaxing moves the nearest atoms: 9 Pd by between 0.06 Å inwards and 0.12 Å outwards; 3 Sr by 0.15 Å inwards.", "A learned potential (PET-OMat) gave DFT its first guesses, and found no other low minimum by pushing the atoms around this vacancy. Also relaxed: Pd2, 0.65 eV higher (its largest move is Pd's 0.06 Å). That comparison is only on the relaxation's coarser k-points."]}, "run_times": {"this_property": ["The learned potential PET-OMat, relaxations of a supercell with a vacancy (53 atoms, 2 defect positions): 38 s on 16 vCPUs (Intel Xeon).", "r²SCAN relaxation in a fixed cell, 3 runs (18 k-points, 4 steps): from 31 s (53 atoms) to 32 s (54 atoms) on 16 vCPUs (AMD EPYC), summing to 94 s.", "r²SCAN single point, 6 runs (53 atoms): from 26 s (18 k-points) to 1.8 min (180 k-points) on 16 vCPUs, summing to 6.2 min.", "r²SCAN single point, 3 runs: from 6 s (6 atoms, 162 k-points) to 90 s (53 atoms, 18 k-points) on 4 vCPUs (AMD EPYC), summing to 1.8 min.", "Together these used 2.4 vCPU-hours.", "Its runs, timed or not, include those on the perfect crystal, but not any shared ones behind its element's energy."]}}